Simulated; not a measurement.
{"material": "amorphous Hf₀.₈Al₀.₂O₁.₆₃N₀.₁₈ on 4H-SiC", "family": "amorphous insulators on GaN and silicon carbide", "design": {"channel": "4H-SiC", "host": "Hf", "guest": "Al", "share": 0.2, "nitrogen": 0.1}, "what": "one periodic stack of amorphous Hf₀.₈Al₀.₂O₁.₆₃N₀.₁₈ and 4H-SiC(0001), with two interfaces", "formula": "Al7Hf28C120H24N7O68Si120", "method": "Quenched from the melt with the learned potential PET-MAD, and partly relaxed in r²SCAN with the channel's inner planes held. The barriers use this stack's line-up, HSE06 edges for the channel, and dielectric-dependent PBE0 edges for the vibrating glass. The channel is two mirrored halves, whose backs are capped with hydrogen and face each other across a gap.", "check_against_measurements": {"summary": "Barriers for holes were compared with 18 photoemission values from three groups, mostly of simple oxides on GaN. A change of insulator within one group's values was 0.63 eV off, against 1.03 eV for predicting no change, but among the metal oxides alone it was hardly better than predicting no change. Barriers for electrons failed the same check (1.6 eV off, no better than no change), and oxynitrides, the interface's own dipole and the other properties are unchecked.", "properties": {"barrier for holes": {"bar": "missed, with an error in a change of 0.63 eV, where 0.5 was allowed and predicting no change gives 1.03", "least_change_taken_as_resolved": "0.65 eV"}}, "failed": {"barrier for electrons": "an error in a change of 1.63 eV, against a bar of 0.50 and 1.60 for predicting no change"}}, "known_limit": "Against 12 measured cases on GaN and SiC, ten of this method's conduction edges were within about 0.8 eV, as often high as low. MgO's was about 3 eV too low, and that of an oxide of Al and Ti 1.5 eV too high. So a change in the barrier for electrons between insulators was no better than predicting none.", "caveats": ["By our own rule, a cell is partly crystallised if its cations' strongest Bragg peak is over half a perfect crystal's. Glassy ones have 0.15 to 0.4 of it, and some lie between.", "The hybrid's gaps of these glasses can miss those of real films by about 2 eV either way. Silica's is 9.9 eV against a measured 8.9 (Afanas'ev and Stesmans, 2000), and MgO's barriers on GaN are 2.3 eV for holes and 0.1 for electrons, against a measured 1.2 and 2.8 (Supardan and colleagues, 2019)."], "against_photoemission": "This very pair wasn't compared. In the check's HfO₂ on 4H-SiC, the insulator's conduction edge over the channel's valence edge is 0.23 eV above one group's measured value, and the barrier for holes is 0.57 eV above one group's measured value. Nitrogen moves the valence edge, and this design may miss by another amount.", "quench_ps": 13.8, "partly_crystallised": false, "strongest_bragg_peak_of_the_cations": 0.266, "barriers_ev": {"electrons": 0.825, "holes": 1.428}, "r2scan_gap_at_one_k_point_ev": 3.039, "largest_force_left_ev_angstrom": 0.108, "structure_from_learned_potential": {"lattice_angstrom": [[9.228, 5.328, 0.0], [-9.228, 5.328, 0.0], [0.0, 0.0, 46.104]], "sites_fractional": [["Si", 0.002, 0.5052, 0.5938], ["Si", 0.1692, 0.84, 0.5933], ["Si", 0.9973, 0.0, 0.5941], ["Si", 0.169, 0.3363, 0.5934], ["Si", 0.3338, 0.6709, 0.5931], ["Si", 0.334, 0.171, 0.5941], ["Si", 0.4978, 0.5031, 0.5948], ["Si", 0.6663, 0.8335, 0.5945], ["Si", 0.4989, 0.0064, 0.5955], ["Si", 0.6677, 0.3363, 0.5955], ["Si", 0.836, 0.6702, 0.5943], ["Si", 0.8348, 0.1722, 0.5949], ["C", 0.167, 0.6705, 0.5803], ["C", 0.3347, 0.0055, 0.5803], ["C", 0.1652, 0.1669, 0.5808], ["C", 0.3333, 0.5027, 0.58], ["C", 0.5022, 0.8391, 0.5814], ["C", 0.502, 0.3378, 0.5814], ["C", 0.6669, 0.6675, 0.5812], ["C", 0.8318, 0.0027, 0.5814], ["C", 0.6683, 0.1706, 0.5815], ["C", 0.8334, 0.5021, 0.5813], ["C", 0.9998, 0.8363, 0.5803], ["C", 0.0017, 0.3372, 0.581], ["Si", 0.1665, 0.667, 0.5395], ["Si", 0.3337, 0.0011, 0.5397], ["Si", 0.1663, 0.1662, 0.5397], ["Si", 0.3333, 0.5003, 0.5395], ["Si", 0.5008, 0.8349, 0.5401], ["Si", 0.5007, 0.3342, 0.5401], ["Si", 0.6665, 0.6665, 0.5399], ["Si", 0.8326, 0.0004, 0.54], ["Si", 0.6668, 0.1672, 0.5402], ["Si", 0.8329, 0.5001, 0.54], ["Si", 0.9999, 0.8339, 0.5396], ["Si", 0.0002, 0.334, 0.5398], ["C", 0.1667, 0.5, 0.5263], ["C", 0.3333, 0.8333, 0.5263], ["C", 0.1667, 1.0, 0.5263], ["C", 0.3333, 0.3333, 0.5263], ["C", 0.5, 0.6667, 0.5263], ["C", 0.5, 0.1667, 0.5263], ["C", 0.6667, 0.5, 0.5263], ["C", 0.8333, 0.8333, 0.5263], ["C", 0.6667, 1.0, 0.5263], ["C", 0.8333, 0.3333, 0.5263], ["C", 0.0, 0.6667, 0.5263], ["C", 0.0, 0.1667, 0.5263], ["Si", 0.1667, 0.5, 0.4852], ["Si", 0.3333, 0.8333, 0.4852], ["Si", 0.1667, 1.0, 0.4852], ["Si", 0.3333, 0.3333, 0.4852], ["Si", 0.5, 0.6667, 0.4852], ["Si", 0.5, 0.1667, 0.4852], ["Si", 0.6667, 0.5, 0.4852], ["Si", 0.8333, 0.8333, 0.4852], ["Si", 0.6667, 1.0, 0.4852], ["Si", 0.8333, 0.3333, 0.4852], ["Si", 0.0, 0.6667, 0.4852], ["Si", 0.0, 0.1667, 0.4852], ["C", 0.1667, 0.6667, 0.4715], ["C", 0.3333, 0.0, 0.4715], ["C", 0.1667, 0.1667, 0.4715], ["C", 0.3333, 0.5, 0.4715], ["C", 0.5, 0.8333, 0.4715], ["C", 0.5, 0.3333, 0.4715], ["C", 0.6667, 0.6667, 0.4715], ["C", 0.8333, 0.0, 0.4715], ["C", 0.6667, 0.1667, 0.4715], ["C", 0.8333, 0.5, 0.4715], ["C", 0.0, 0.8333, 0.4715], ["C", 0.0, 0.3333, 0.4715], ["Si", 0.1667, 0.6667, 0.4306], ["Si", 0.3333, 0.0, 0.4306], ["Si", 0.1667, 0.1667, 0.4306], ["Si", 0.3333, 0.5, 0.4306], ["Si", 0.5, 0.8333, 0.4306], ["Si", 0.5, 0.3333, 0.4306], ["Si", 0.6667, 0.6667, 0.4306], ["Si", 0.8333, 0.0, 0.4306], ["Si", 0.6667, 0.1667, 0.4306], ["Si", 0.8333, 0.5, 0.4306], ["Si", 0.0, 0.8333, 0.4306], ["Si", 0.0, 0.3333, 0.4306], ["C", 1.0, 0.5, 0.417], ["C", 0.1667, 0.8333, 0.417], ["C", 0.0, 0.0, 0.417], ["C", 0.1667, 0.3333, 0.417], ["C", 0.3333, 0.6667, 0.417], ["C", 0.3333, 0.1667, 0.417], ["C", 0.5, 0.5, 0.417], ["C", 0.6667, 0.8333, 0.417], ["C", 0.5, 1.0, 0.417], ["C", 0.6667, 0.3333, 0.417], ["C", 0.8333, 0.6667, 0.417], ["C", 0.8333, 0.1667, 0.417], ["Si", 1.0, 0.5, 0.376], ["Si", 0.1667, 0.8333, 0.376], ["Si", 0.0, 0.0, 0.376], ["Si", 0.1667, 0.3333, 0.376], ["Si", 0.3333, 0.6667, 0.376], ["Si", 0.3333, 0.1667, 0.376], ["Si", 0.5, 0.5, 0.376], ["Si", 0.6667, 0.8333, 0.376], ["Si", 0.5, 1.0, 0.376], ["Si", 0.6667, 0.3333, 0.376], ["Si", 0.8333, 0.6667, 0.376], ["Si", 0.8333, 0.1667, 0.376], ["C", 0.1667, 0.6667, 0.3623], ["C", 0.3333, 0.0, 0.3623], ["C", 0.1667, 0.1667, 0.3623], ["C", 0.3333, 0.5, 0.3623], ["C", 0.5, 0.8333, 0.3623], ["C", 0.5, 0.3333, 0.3623], ["C", 0.6667, 0.6667, 0.3623], ["C", 0.8333, 0.0, 0.3623], ["C", 0.6667, 0.1667, 0.3623], ["C", 0.8333, 0.5, 0.3623], ["C", 0.0, 0.8333, 0.3623], ["C", 0.0, 0.3333, 0.3623], ["H", 0.1667, 0.6667, 0.3391], ["H", 0.3333, 0.0, 0.3391], ["H", 0.1667, 0.1667, 0.3391], ["H", 0.3333, 0.5, 0.3391], ["H", 0.5, 0.8333, 0.3391], ["H", 0.5, 0.3333, 0.3391], ["H", 0.6667, 0.6667, 0.3391], ["H", 0.8333, 0.0, 0.3391], ["H", 0.6667, 0.1667, 0.3391], ["H", 0.8333, 0.5, 0.3391], ["H", 0.0, 0.8333, 0.3391], ["H", 0.0, 0.3333, 0.3391], ["Si", 0.9996, 0.4994, 0.0004], ["Si", 0.1675, 0.8366, 0.9986], ["Si", 0.9999, 0.0011, 0.9991], ["Si", 0.1631, 0.3339, 0.9996], ["Si", 0.3349, 0.6672, 0.9986], ["Si", 0.3333, 0.1664, 0.0002], ["Si", 0.499, 0.4983, 0.0003], ["Si", 0.6665, 0.8323, 0.0002], ["Si", 0.4991, 0.9975, 0.9995], ["Si", 0.6683, 0.3296, 0.0024], ["Si", 0.8316, 0.6648, 0.0004], ["Si", 0.832, 0.1651, 0.0001], ["C", 0.1673, 0.6682, 0.0123], ["C", 0.3327, 0.0003, 0.0134], ["C", 0.166, 0.1675, 0.013], ["C", 0.3322, 0.499, 0.013], ["C", 0.4997, 0.8315, 0.0137], ["C", 0.4998, 0.3326, 0.0135], ["C", 0.6654, 0.6645, 0.0136], ["C", 0.8337, 0.9987, 0.0133], ["C", 0.6654, 0.1621, 0.0142], ["C", 0.835, 0.5008, 0.0144], ["C", 0.9994, 0.8337, 0.0124], ["C", 0.9985, 0.3335, 0.0139], ["Si", 0.1671, 0.6673, 0.054], ["Si", 0.3331, 0.9999, 0.0544], ["Si", 0.1663, 0.1668, 0.0543], ["Si", 0.3331, 0.5, 0.0543], ["Si", 0.4998, 0.833, 0.0544], ["Si", 0.4995, 0.3332, 0.0547], ["Si", 0.6662, 0.6662, 0.0547], ["Si", 0.8335, 0.9998, 0.0544], ["Si", 0.6663, 0.1652, 0.0548], ["Si", 0.8342, 0.5005, 0.055], ["Si", 0.0002, 0.8337, 0.0541], ["Si", 0.9998, 0.3335, 0.0547], ["C", 0.1667, 0.5, 0.0681], ["C", 0.3333, 0.8333, 0.0681], ["C", 0.1667, 1.0, 0.0681], ["C", 0.3333, 0.3333, 0.0681], ["C", 0.5, 0.6667, 0.0681], ["C", 0.5, 0.1667, 0.0681], ["C", 0.6667, 0.5, 0.0681], ["C", 0.8333, 0.8333, 0.0681], ["C", 0.6667, 1.0, 0.0681], ["C", 0.8333, 0.3333, 0.0681], ["C", 0.0, 0.6667, 0.0681], ["C", 0.0, 0.1667, 0.0681], ["Si", 0.1667, 0.5, 0.1092], ["Si", 0.3333, 0.8333, 0.1092], ["Si", 0.1667, 1.0, 0.1092], ["Si", 0.3333, 0.3333, 0.1092], ["Si", 0.5, 0.6667, 0.1092], ["Si", 0.5, 0.1667, 0.1092], ["Si", 0.6667, 0.5, 0.1092], ["Si", 0.8333, 0.8333, 0.1092], ["Si", 0.6667, 1.0, 0.1092], ["Si", 0.8333, 0.3333, 0.1092], ["Si", 0.0, 0.6667, 0.1092], ["Si", 0.0, 0.1667, 0.1092], ["C", 0.1667, 0.6667, 0.1229], ["C", 0.3333, 0.0, 0.1229], ["C", 0.1667, 0.1667, 0.1229], ["C", 0.3333, 0.5, 0.1229], ["C", 0.5, 0.8333, 0.1229], ["C", 0.5, 0.3333, 0.1229], ["C", 0.6667, 0.6667, 0.1229], ["C", 0.8333, 0.0, 0.1229], ["C", 0.6667, 0.1667, 0.1229], ["C", 0.8333, 0.5, 0.1229], ["C", 0.0, 0.8333, 0.1229], ["C", 0.0, 0.3333, 0.1229], ["Si", 0.1667, 0.6667, 0.1639], ["Si", 0.3333, 0.0, 0.1639], ["Si", 0.1667, 0.1667, 0.1639], ["Si", 0.3333, 0.5, 0.1639], ["Si", 0.5, 0.8333, 0.1639], ["Si", 0.5, 0.3333, 0.1639], ["Si", 0.6667, 0.6667, 0.1639], ["Si", 0.8333, 0.0, 0.1639], ["Si", 0.6667, 0.1667, 0.1639], ["Si", 0.8333, 0.5, 0.1639], ["Si", 0.0, 0.8333, 0.1639], ["Si", 0.0, 0.3333, 0.1639], ["C", 1.0, 0.5, 0.1774], ["C", 0.1667, 0.8333, 0.1774], ["C", 0.0, 0.0, 0.1774], ["C", 0.1667, 0.3333, 0.1774], ["C", 0.3333, 0.6667, 0.1774], ["C", 0.3333, 0.1667, 0.1774], ["C", 0.5, 0.5, 0.1774], ["C", 0.6667, 0.8333, 0.1774], ["C", 0.5, 1.0, 0.1774], ["C", 0.6667, 0.3333, 0.1774], ["C", 0.8333, 0.6667, 0.1774], ["C", 0.8333, 0.1667, 0.1774], ["Si", 1.0, 0.5, 0.2185], ["Si", 0.1667, 0.8333, 0.2185], ["Si", 0.0, 0.0, 0.2185], ["Si", 0.1667, 0.3333, 0.2185], ["Si", 0.3333, 0.6667, 0.2185], ["Si", 0.3333, 0.1667, 0.2185], ["Si", 0.5, 0.5, 0.2185], ["Si", 0.6667, 0.8333, 0.2185], ["Si", 0.5, 1.0, 0.2185], ["Si", 0.6667, 0.3333, 0.2185], ["Si", 0.8333, 0.6667, 0.2185], ["Si", 0.8333, 0.1667, 0.2185], ["C", 0.1667, 0.6667, 0.2321], ["C", 0.3333, 0.0, 0.2321], ["C", 0.1667, 0.1667, 0.2321], ["C", 0.3333, 0.5, 0.2321], ["C", 0.5, 0.8333, 0.2321], ["C", 0.5, 0.3333, 0.2321], ["C", 0.6667, 0.6667, 0.2321], ["C", 0.8333, 0.0, 0.2321], ["C", 0.6667, 0.1667, 0.2321], ["C", 0.8333, 0.5, 0.2321], ["C", 0.0, 0.8333, 0.2321], ["C", 0.0, 0.3333, 0.2321], ["H", 0.1667, 0.6667, 0.2553], ["H", 0.3333, 0.0, 0.2553], ["H", 0.1667, 0.1667, 0.2553], ["H", 0.3333, 0.5, 0.2553], ["H", 0.5, 0.8333, 0.2553], ["H", 0.5, 0.3333, 0.2553], ["H", 0.6667, 0.6667, 0.2553], ["H", 0.8333, 0.0, 0.2553], ["H", 0.6667, 0.1667, 0.2553], ["H", 0.8333, 0.5, 0.2553], ["H", 0.0, 0.8333, 0.2553], ["H", 0.0, 0.3333, 0.2553], ["O", 0.6679, 0.1955, 0.6818], ["Hf", 0.2912, 0.212, 0.7126], ["Hf", 0.8138, 0.4907, 0.9428], ["Hf", 0.1589, 0.5059, 0.934], ["Hf", 0.0707, 0.6933, 0.6584], ["Al", 0.3381, 0.3497, 0.6526], ["O", 0.8304, 0.0378, 0.9062], ["Al", 0.3816, 0.0195, 0.7346], ["O", 0.1742, 0.8526, 0.9627], ["O", 0.7272, 0.5361, 0.7307], ["O", 0.7525, 0.4661, 0.7901], ["Hf", 0.5998, 0.0099, 0.7063], ["Hf", 0.405, 0.3258, 0.9334], ["O", 0.0047, 0.8844, 0.9016], ["O", 0.0868, 0.714, 0.7417], ["O", 0.8539, 0.191, 0.6309], ["O", 0.3886, 0.6908, 0.8452], ["O", 0.9164, 0.8382, 0.7999], ["N", 0.137, 0.4091, 0.7948], ["O", 0.1494, 0.3367, 0.9639], ["Hf", 0.0746, 0.0207, 0.7699], ["O", 0.3316, 0.1719, 0.9641], ["O", 0.2124, 0.6684, 0.6806], ["N", 0.4148, 0.8705, 0.7311], ["O", 0.176, 0.5077, 0.7302], ["N", 0.1881, 0.1955, 0.9153], ["O", 0.3416, 0.6762, 0.6281], ["O", 0.6302, 0.6852, 0.9007], ["O", 0.0632, 0.6475, 0.8197], ["O", 0.3442, 0.1925, 0.6297], ["Al", 0.1759, 0.4966, 0.6917], ["O", 0.3719, 0.068, 0.697], ["O", 0.5586, 0.6754, 0.7411], ["Al", 0.2408, 0.6952, 0.7434], ["O", 0.6621, 0.8174, 0.9649], ["O", 0.9968, 0.5117, 0.63], ["Al", 0.8986, 0.0083, 0.7218], ["O", 0.9986, 0.8193, 0.6808], ["O", 0.458, 0.3262, 0.677], ["N", 0.3355, 0.6644, 0.9611], ["O", 0.6386, 0.0035, 0.8606], ["O", 0.1994, 0.3663, 0.8554], ["O", 0.7504, 0.8256, 0.8528], ["Hf", 0.4756, 0.6821, 0.6578], ["O", 0.4935, 0.4963, 0.9634], ["Hf", 0.5318, 0.8139, 0.7619], ["Hf", 0.1165, 0.2496, 0.8205], ["O", 0.9772, 0.995, 0.6302], ["O", 0.4821, 0.8138, 0.9106], ["Hf", 0.7073, 0.3625, 0.7528], ["O", 0.8502, 0.6824, 0.63], ["O", 0.1735, 0.6729, 0.9155], ["O", 0.9222, 0.1369, 0.8423], ["O", 0.6537, 0.6658, 0.684], ["O", 0.9231, 0.8692, 0.7371], ["O", 0.194, 0.1316, 0.804], ["Hf", 0.9295, 0.6928, 0.7178], ["O", 0.011, 0.3402, 0.679], ["O", 0.4776, 0.5036, 0.6304], ["Hf", 0.3423, 0.8537, 0.9347], ["O", 0.7301, 0.2892, 0.8721], ["O", 0.5581, 0.1611, 0.743], ["Hf", 0.8167, 0.9507, 0.8167], ["O", 0.6393, 0.8933, 0.7984], ["Hf", 0.8253, 0.746, 0.8847], ["Hf", 0.8416, 0.3656, 0.6614], ["Hf", 0.153, 0.998, 0.9306], ["Al", 0.5741, 0.5554, 0.7183], ["Hf", 0.2311, 0.6117, 0.8148], ["O", 0.4873, 0.984, 0.9647], ["O", 0.7706, 0.588, 0.8503], ["Hf", 0.4839, 0.1679, 0.6591], ["O", 0.9938, 0.4974, 0.9634], ["N", 0.0779, 0.1665, 0.735], ["Hf", 0.8233, 0.8088, 0.6591], ["O", 0.4369, 0.3844, 0.7311], ["O", 0.9942, 0.3285, 0.9108], ["O", 0.8721, 0.3369, 0.7486], ["O", 0.1868, 0.2067, 0.6756], ["O", 0.5481, 0.8665, 0.6774], ["N", 0.9022, 0.5383, 0.6851], ["O", 0.2515, 0.0566, 0.7467], ["Hf", 0.5155, 0.6805, 0.9382], ["O", 0.3345, 0.4838, 0.9154], ["O", 0.3249, 0.0059, 0.9141], ["Hf", 0.8196, 0.165, 0.8765], ["Hf", 0.0058, 0.1698, 0.6564], ["O", 0.17, 0.8436, 0.6282], ["Hf", 0.8801, 0.6366, 0.8131], ["Hf", 0.9758, 0.1589, 0.9358], ["O", 0.4916, 0.0276, 0.6302], ["Hf", 0.0496, 0.3272, 0.7557], ["O", 0.825, 0.6511, 0.9645], ["O", 0.6707, 0.3319, 0.6318], ["O", 0.6817, 0.3303, 0.9678], ["O", 0.7311, 0.9911, 0.7336], ["O", 0.95, 0.1071, 0.7867], ["O", 0.8426, 0.1636, 0.9652], ["Al", 0.2671, 0.3408, 0.8867], ["O", 0.1754, 0.3255, 0.6291], ["O", 0.6056, 0.3703, 0.922], ["N", 0.3272, 0.7095, 0.7788], ["O", 0.8748, 0.0004, 0.6833], ["Hf", 0.6483, 0.4095, 0.8795], ["O", 0.3312, 0.4939, 0.678], ["O", 0.6671, 0.8121, 0.6306], ["Hf", 0.5531, 0.8012, 0.8705], ["O", 0.0097, 0.0124, 0.9629], ["O", 0.8282, 0.5718, 0.9021], ["O", 0.4356, 0.3481, 0.8822]]}, "structure_after_r2scan": {"lattice_angstrom": [[9.228, 5.328, 0.0], [-9.228, 5.328, 0.0], [0.0, 0.0, 46.104]], "sites_fractional": [["Si", 0.0019, 0.5035, 0.594], ["Si", 0.1686, 0.838, 0.5938], ["Si", 0.9976, 0.9983, 0.5939], ["Si", 0.1692, 0.3351, 0.5938], ["Si", 0.3337, 0.6694, 0.5935], ["Si", 0.3348, 0.1711, 0.5947], ["Si", 0.4976, 0.5021, 0.5947], ["Si", 0.666, 0.8322, 0.5945], ["Si", 0.4985, 0.0061, 0.5962], ["Si", 0.6679, 0.335, 0.5956], ["Si", 0.8362, 0.6685, 0.5941], ["Si", 0.8353, 0.1701, 0.5949], ["C", 0.1671, 0.6693, 0.5805], ["C", 0.3342, 0.0046, 0.5808], ["C", 0.166, 0.1662, 0.5811], ["C", 0.3329, 0.5017, 0.5801], ["C", 0.5017, 0.8386, 0.5818], ["C", 0.5022, 0.3368, 0.5816], ["C", 0.6669, 0.6665, 0.5811], ["C", 0.8319, 0.0012, 0.5813], ["C", 0.6683, 0.1691, 0.5817], ["C", 0.8334, 0.5005, 0.5812], ["C", 0.0003, 0.8351, 0.5802], ["C", 0.0021, 0.336, 0.5812], ["Si", 0.1665, 0.6668, 0.5398], ["Si", 0.3336, 0.001, 0.54], ["Si", 0.1666, 0.166, 0.5399], ["Si", 0.333, 0.5, 0.5396], ["Si", 0.5007, 0.835, 0.5403], ["Si", 0.5008, 0.334, 0.5402], ["Si", 0.6664, 0.6662, 0.54], ["Si", 0.8325, 0.0, 0.54], ["Si", 0.6668, 0.1668, 0.5404], ["Si", 0.8329, 0.4997, 0.54], ["Si", 0.0001, 0.8338, 0.5396], ["Si", 0.0005, 0.334, 0.54], ["C", 0.1667, 0.5, 0.5263], ["C", 0.3333, 0.8333, 0.5263], ["C", 0.1667, 1.0, 0.5263], ["C", 0.3333, 0.3333, 0.5263], ["C", 0.5, 0.6667, 0.5263], ["C", 0.5, 0.1667, 0.5263], ["C", 0.6667, 0.5, 0.5263], ["C", 0.8333, 0.8333, 0.5263], ["C", 0.6667, 1.0, 0.5263], ["C", 0.8333, 0.3333, 0.5263], ["C", 0.0, 0.6667, 0.5263], ["C", 0.0, 0.1667, 0.5263], ["Si", 0.1667, 0.5, 0.4852], ["Si", 0.3333, 0.8333, 0.4852], ["Si", 0.1667, 1.0, 0.4852], ["Si", 0.3333, 0.3333, 0.4852], ["Si", 0.5, 0.6667, 0.4852], ["Si", 0.5, 0.1667, 0.4852], ["Si", 0.6667, 0.5, 0.4852], ["Si", 0.8333, 0.8333, 0.4852], ["Si", 0.6667, 1.0, 0.4852], ["Si", 0.8333, 0.3333, 0.4852], ["Si", 0.0, 0.6667, 0.4852], ["Si", 0.0, 0.1667, 0.4852], ["C", 0.1667, 0.6667, 0.4715], ["C", 0.3333, 0.0, 0.4715], ["C", 0.1667, 0.1667, 0.4715], ["C", 0.3333, 0.5, 0.4715], ["C", 0.5, 0.8333, 0.4715], ["C", 0.5, 0.3333, 0.4715], ["C", 0.6667, 0.6667, 0.4715], ["C", 0.8333, 0.0, 0.4715], ["C", 0.6667, 0.1667, 0.4715], ["C", 0.8333, 0.5, 0.4715], ["C", 0.0, 0.8333, 0.4715], ["C", 0.0, 0.3333, 0.4715], ["Si", 0.1667, 0.6667, 0.4306], ["Si", 0.3333, 0.0, 0.4306], ["Si", 0.1667, 0.1667, 0.4306], ["Si", 0.3333, 0.5, 0.4306], ["Si", 0.5, 0.8333, 0.4306], ["Si", 0.5, 0.3333, 0.4306], ["Si", 0.6667, 0.6667, 0.4306], ["Si", 0.8333, 0.0, 0.4306], ["Si", 0.6667, 0.1667, 0.4306], ["Si", 0.8333, 0.5, 0.4306], ["Si", 0.0, 0.8333, 0.4306], ["Si", 0.0, 0.3333, 0.4306], ["C", 1.0, 0.5, 0.417], ["C", 0.1667, 0.8333, 0.417], ["C", 0.0, 0.0, 0.417], ["C", 0.1667, 0.3333, 0.417], ["C", 0.3333, 0.6667, 0.417], ["C", 0.3333, 0.1667, 0.417], ["C", 0.5, 0.5, 0.417], ["C", 0.6667, 0.8333, 0.417], ["C", 0.5, 1.0, 0.417], ["C", 0.6667, 0.3333, 0.417], ["C", 0.8333, 0.6667, 0.417], ["C", 0.8333, 0.1667, 0.417], ["Si", 1.0, 0.5, 0.376], ["Si", 0.1667, 0.8333, 0.376], ["Si", 0.0, 0.0, 0.376], ["Si", 0.1667, 0.3333, 0.376], ["Si", 0.3333, 0.6667, 0.376], ["Si", 0.3333, 0.1667, 0.376], ["Si", 0.5, 0.5, 0.376], ["Si", 0.6667, 0.8333, 0.376], ["Si", 0.5, 1.0, 0.376], ["Si", 0.6667, 0.3333, 0.376], ["Si", 0.8333, 0.6667, 0.376], ["Si", 0.8333, 0.1667, 0.376], ["C", 0.1667, 0.6667, 0.3623], ["C", 0.3333, 0.0, 0.3623], ["C", 0.1667, 0.1667, 0.3623], ["C", 0.3333, 0.5, 0.3623], ["C", 0.5, 0.8333, 0.3623], ["C", 0.5, 0.3333, 0.3623], ["C", 0.6667, 0.6667, 0.3623], ["C", 0.8333, 0.0, 0.3623], ["C", 0.6667, 0.1667, 0.3623], ["C", 0.8333, 0.5, 0.3623], ["C", 0.0, 0.8333, 0.3623], ["C", 0.0, 0.3333, 0.3623], ["H", 0.1667, 0.6667, 0.3391], ["H", 0.3333, 0.0, 0.3391], ["H", 0.1667, 0.1667, 0.3391], ["H", 0.3333, 0.5, 0.3391], ["H", 0.5, 0.8333, 0.3391], ["H", 0.5, 0.3333, 0.3391], ["H", 0.6667, 0.6667, 0.3391], ["H", 0.8333, 0.0, 0.3391], ["H", 0.6667, 0.1667, 0.3391], ["H", 0.8333, 0.5, 0.3391], ["H", 0.0, 0.8333, 0.3391], ["H", 0.0, 0.3333, 0.3391], ["Si", 0.9993, 0.4973, 0.0003], ["Si", 0.1673, 0.8344, 0.9985], ["Si", 0.9992, 0.9988, 0.9992], ["Si", 0.1624, 0.3314, 0.9996], ["Si", 0.3347, 0.665, 0.9983], ["Si", 0.3323, 0.1644, 0.0002], ["Si", 0.498, 0.4962, 0.0003], ["Si", 0.6657, 0.8305, 0.0003], ["Si", 0.4984, 0.9956, 0.9994], ["Si", 0.6671, 0.3271, 0.0024], ["Si", 0.8307, 0.6625, 0.0003], ["Si", 0.8317, 0.1636, 0.0003], ["C", 0.1671, 0.6664, 0.0121], ["C", 0.3324, 0.9987, 0.0133], ["C", 0.1653, 0.1655, 0.0131], ["C", 0.3316, 0.4971, 0.0129], ["C", 0.4993, 0.8302, 0.0135], ["C", 0.4993, 0.331, 0.0135], ["C", 0.665, 0.6629, 0.0135], ["C", 0.8331, 0.9969, 0.0133], ["C", 0.6647, 0.1602, 0.0143], ["C", 0.8343, 0.4987, 0.0143], ["C", 0.9989, 0.8315, 0.0123], ["C", 0.9982, 0.3319, 0.0139], ["Si", 0.167, 0.6669, 0.0539], ["Si", 0.3331, 0.9996, 0.0543], ["Si", 0.1662, 0.1665, 0.0543], ["Si", 0.3329, 0.4996, 0.0542], ["Si", 0.4996, 0.8326, 0.0543], ["Si", 0.4994, 0.3329, 0.0547], ["Si", 0.6661, 0.6658, 0.0546], ["Si", 0.8332, 0.9993, 0.0544], ["Si", 0.6661, 0.1647, 0.0548], ["Si", 0.8341, 0.5001, 0.0549], ["Si", 1.0, 0.8332, 0.054], ["Si", 0.9997, 0.3332, 0.0546], ["C", 0.1667, 0.5, 0.0681], ["C", 0.3333, 0.8333, 0.0681], ["C", 0.1667, 1.0, 0.0681], ["C", 0.3333, 0.3333, 0.0681], ["C", 0.5, 0.6667, 0.0681], ["C", 0.5, 0.1667, 0.0681], ["C", 0.6667, 0.5, 0.0681], ["C", 0.8333, 0.8333, 0.0681], ["C", 0.6667, 1.0, 0.0681], ["C", 0.8333, 0.3333, 0.0681], ["C", 0.0, 0.6667, 0.0681], ["C", 0.0, 0.1667, 0.0681], ["Si", 0.1667, 0.5, 0.1092], ["Si", 0.3333, 0.8333, 0.1092], ["Si", 0.1667, 1.0, 0.1092], ["Si", 0.3333, 0.3333, 0.1092], ["Si", 0.5, 0.6667, 0.1092], ["Si", 0.5, 0.1667, 0.1092], ["Si", 0.6667, 0.5, 0.1092], ["Si", 0.8333, 0.8333, 0.1092], ["Si", 0.6667, 1.0, 0.1092], ["Si", 0.8333, 0.3333, 0.1092], ["Si", 0.0, 0.6667, 0.1092], ["Si", 0.0, 0.1667, 0.1092], ["C", 0.1667, 0.6667, 0.1229], ["C", 0.3333, 0.0, 0.1229], ["C", 0.1667, 0.1667, 0.1229], ["C", 0.3333, 0.5, 0.1229], ["C", 0.5, 0.8333, 0.1229], ["C", 0.5, 0.3333, 0.1229], ["C", 0.6667, 0.6667, 0.1229], ["C", 0.8333, 0.0, 0.1229], ["C", 0.6667, 0.1667, 0.1229], ["C", 0.8333, 0.5, 0.1229], ["C", 0.0, 0.8333, 0.1229], ["C", 0.0, 0.3333, 0.1229], ["Si", 0.1667, 0.6667, 0.1639], ["Si", 0.3333, 0.0, 0.1639], ["Si", 0.1667, 0.1667, 0.1639], ["Si", 0.3333, 0.5, 0.1639], ["Si", 0.5, 0.8333, 0.1639], ["Si", 0.5, 0.3333, 0.1639], ["Si", 0.6667, 0.6667, 0.1639], ["Si", 0.8333, 0.0, 0.1639], ["Si", 0.6667, 0.1667, 0.1639], ["Si", 0.8333, 0.5, 0.1639], ["Si", 0.0, 0.8333, 0.1639], ["Si", 0.0, 0.3333, 0.1639], ["C", 1.0, 0.5, 0.1774], ["C", 0.1667, 0.8333, 0.1774], ["C", 0.0, 0.0, 0.1774], ["C", 0.1667, 0.3333, 0.1774], ["C", 0.3333, 0.6667, 0.1774], ["C", 0.3333, 0.1667, 0.1774], ["C", 0.5, 0.5, 0.1774], ["C", 0.6667, 0.8333, 0.1774], ["C", 0.5, 1.0, 0.1774], ["C", 0.6667, 0.3333, 0.1774], ["C", 0.8333, 0.6667, 0.1774], ["C", 0.8333, 0.1667, 0.1774], ["Si", 1.0, 0.5, 0.2185], ["Si", 0.1667, 0.8333, 0.2185], ["Si", 0.0, 0.0, 0.2185], ["Si", 0.1667, 0.3333, 0.2185], ["Si", 0.3333, 0.6667, 0.2185], ["Si", 0.3333, 0.1667, 0.2185], ["Si", 0.5, 0.5, 0.2185], ["Si", 0.6667, 0.8333, 0.2185], ["Si", 0.5, 1.0, 0.2185], ["Si", 0.6667, 0.3333, 0.2185], ["Si", 0.8333, 0.6667, 0.2185], ["Si", 0.8333, 0.1667, 0.2185], ["C", 0.1667, 0.6667, 0.2321], ["C", 0.3333, 0.0, 0.2321], ["C", 0.1667, 0.1667, 0.2321], ["C", 0.3333, 0.5, 0.2321], ["C", 0.5, 0.8333, 0.2321], ["C", 0.5, 0.3333, 0.2321], ["C", 0.6667, 0.6667, 0.2321], ["C", 0.8333, 0.0, 0.2321], ["C", 0.6667, 0.1667, 0.2321], ["C", 0.8333, 0.5, 0.2321], ["C", 0.0, 0.8333, 0.2321], ["C", 0.0, 0.3333, 0.2321], ["H", 0.1667, 0.6667, 0.2553], ["H", 0.3333, 0.0, 0.2553], ["H", 0.1667, 0.1667, 0.2553], ["H", 0.3333, 0.5, 0.2553], ["H", 0.5, 0.8333, 0.2553], ["H", 0.5, 0.3333, 0.2553], ["H", 0.6667, 0.6667, 0.2553], ["H", 0.8333, 0.0, 0.2553], ["H", 0.6667, 0.1667, 0.2553], ["H", 0.8333, 0.5, 0.2553], ["H", 0.0, 0.8333, 0.2553], ["H", 0.0, 0.3333, 0.2553], ["O", 0.6657, 0.1922, 0.6829], ["Hf", 0.2599, 0.1802, 0.7149], ["Hf", 0.8113, 0.483, 0.9433], ["Hf", 0.1589, 0.5007, 0.9336], ["Hf", 0.0689, 0.6871, 0.6589], ["Al", 0.3411, 0.3501, 0.6531], ["O", 0.8203, 0.0281, 0.9071], ["Al", 0.3662, 0.0003, 0.7353], ["O", 0.1747, 0.8486, 0.9626], ["O", 0.7023, 0.5013, 0.7269], ["O", 0.744, 0.4542, 0.7886], ["Hf", 0.5859, 0.0015, 0.7074], ["Hf", 0.3997, 0.32, 0.9333], ["O", 0.995, 0.8686, 0.9026], ["O", 0.0626, 0.6854, 0.742], ["O", 0.8555, 0.185, 0.6308], ["O", 0.3893, 0.6749, 0.8445], ["O", 0.9107, 0.8228, 0.8022], ["N", 0.125, 0.3889, 0.7942], ["O", 0.1488, 0.3325, 0.9638], ["Hf", 0.0519, 0.9915, 0.7717], ["O", 0.3298, 0.1694, 0.9642], ["O", 0.2098, 0.6605, 0.681], ["N", 0.3997, 0.8511, 0.7311], ["O", 0.1636, 0.4907, 0.7298], ["N", 0.182, 0.186, 0.915], ["O", 0.341, 0.6729, 0.6285], ["O", 0.6314, 0.6725, 0.9012], ["O", 0.0552, 0.6252, 0.8181], ["O", 0.3484, 0.1962, 0.6306], ["Al", 0.1741, 0.4888, 0.6913], ["O", 0.3702, 0.0635, 0.6974], ["O", 0.5271, 0.6335, 0.7326], ["Al", 0.2241, 0.6775, 0.7432], ["O", 0.6605, 0.8144, 0.9649], ["O", 0.9966, 0.5072, 0.6301], ["Al", 0.8815, 0.9855, 0.7218], ["O", 0.9906, 0.8059, 0.6818], ["O", 0.4762, 0.3466, 0.6783], ["N", 0.3365, 0.661, 0.9607], ["O", 0.6585, 0.978, 0.853], ["O", 0.2085, 0.3581, 0.8532], ["O", 0.7438, 0.7924, 0.852], ["Hf", 0.4776, 0.6819, 0.658], ["O", 0.4917, 0.4931, 0.9634], ["Hf", 0.5192, 0.7729, 0.7573], ["Hf", 0.1142, 0.2322, 0.8196], ["O", 0.9789, 0.9916, 0.6299], ["O", 0.4848, 0.8093, 0.9094], ["Hf", 0.6916, 0.3429, 0.7521], ["O", 0.8512, 0.6784, 0.6296], ["O", 0.1752, 0.6683, 0.9154], ["O", 0.9317, 0.1271, 0.8442], ["O", 0.6513, 0.6572, 0.6807], ["O", 0.9006, 0.8444, 0.7375], ["O", 0.1897, 0.1147, 0.8021], ["Hf", 0.9079, 0.6693, 0.7174], ["O", 0.0113, 0.332, 0.6789], ["O", 0.4768, 0.5019, 0.6302], ["Hf", 0.3448, 0.8501, 0.9342], ["O", 0.7046, 0.2497, 0.8747], ["O", 0.5422, 0.1399, 0.7446], ["Hf", 0.795, 0.935, 0.8186], ["O", 0.634, 0.8421, 0.7936], ["Hf", 0.8229, 0.7229, 0.8843], ["Hf", 0.8411, 0.3563, 0.661], ["Hf", 0.1478, 0.988, 0.9304], ["Al", 0.5405, 0.5016, 0.7103], ["Hf", 0.226, 0.5921, 0.8138], ["O", 0.4861, 0.9809, 0.9645], ["O", 0.7664, 0.5586, 0.8502], ["Hf", 0.4866, 0.1719, 0.6599], ["O", 0.9942, 0.4938, 0.9634], ["N", 0.0579, 0.1431, 0.7357], ["Hf", 0.8227, 0.8033, 0.6583], ["O", 0.4085, 0.3484, 0.7322], ["O", 0.9953, 0.3208, 0.9101], ["O", 0.8558, 0.3141, 0.7482], ["O", 0.1912, 0.2013, 0.6755], ["O", 0.5449, 0.8667, 0.6772], ["N", 0.8998, 0.5281, 0.6845], ["O", 0.2237, 0.02, 0.7464], ["Hf", 0.5183, 0.6769, 0.9381], ["O", 0.3328, 0.4767, 0.9149], ["O", 0.3209, 0.9992, 0.9139], ["Hf", 0.8188, 0.1493, 0.8762], ["Hf", 0.007, 0.163, 0.6565], ["O", 0.1678, 0.8387, 0.6287], ["Hf", 0.873, 0.6189, 0.8126], ["Hf", 0.9721, 0.1521, 0.936], ["O", 0.4909, 0.0304, 0.631], ["Hf", 0.0378, 0.3123, 0.7548], ["O", 0.8235, 0.6452, 0.9644], ["O", 0.6716, 0.3299, 0.632], ["O", 0.6794, 0.3237, 0.9679], ["O", 0.7116, 0.9642, 0.7328], ["O", 0.9364, 0.0849, 0.7888], ["O", 0.8423, 0.1617, 0.9653], ["Al", 0.2639, 0.3304, 0.8859], ["O", 0.176, 0.3223, 0.6296], ["O", 0.6023, 0.3692, 0.9227], ["N", 0.3179, 0.6832, 0.7774], ["O", 0.8754, 0.9934, 0.6832], ["Hf", 0.6407, 0.3868, 0.8799], ["O", 0.3331, 0.4899, 0.6783], ["O", 0.6664, 0.812, 0.6305], ["Hf", 0.552, 0.7805, 0.8696], ["O", 0.0076, 0.0077, 0.963], ["O", 0.828, 0.551, 0.9017], ["O", 0.4312, 0.333, 0.8828]]}, "definitions": "The barrier for holes is the channel's valence edge less the insulator's, and that for electrons is the insulator's conduction edge less the channel's. By our own rule, the glass's valence edge passes over one filled level for every 20 anions, which in oxides usually puts it 0.2 to 0.7 eV under the highest, and with nitrogen can put it further. Its conduction edge passes over up to as many empty levels that are spread over fewer than ten atoms.", "run_times": ["r²SCAN and HSE06 on the channel's crystal (8 atoms): 8 s on 16 vCPUs (Intel Xeon).", "melt, quench and vibrations of the glass with PET-MAD, 6 runs (104 atoms): 1,847 to 2,560 s each on 4 vCPUs (AMD EPYC).", "r²SCAN relaxation of the glass in the DFT code, 6 runs (104 atoms): 311 to 890 s each on 16 vCPUs (Intel Xeon).", "levels of the glass in the DFT code, once with HSE06 and twice with dielectric-dependent PBE0, 6 runs (104 atoms): 558 to 690 s each on 16 vCPUs (Intel Xeon).", "melt and quench of the insulator on the channel with PET-MAD, 10 runs (278 atoms): 797 to 2,827 s each on 16 vCPUs (AMD EPYC, Intel Xeon).", "r²SCAN relaxation of the stack in the DFT code, 10 runs (374 atoms): 244 to 750 s each on 16 vCPUs (Intel Xeon)."]}